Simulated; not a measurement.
{"formula": "Hg3Te2Br2", "space_group": "I2_13", "property": "Seebeck coefficient against doping and temperature", "of": {"carriers": "electrons"}, "method": {"name": "Boltzmann equation at a constant relaxation time, on HSE06's bands with spin–orbit coupling, as our own script fitted them to its levels and r²SCAN's", "program": "The DFT code and BoltzTraP2 26.3.1", "known_error": "In our only tests with gaps over 1 eV in r²SCAN, on three oxides and TiCoSb, whose gaps reach 2.2 eV, it fell short of all 14 measured coefficients, typically by a third."}, "notes": ["BoltzTraP2 interpolated the bands from 117 k-points that symmetry leaves distinct, and misses further points near the edges by about 2 meV.", "Each mass is that of one parabolic band with as many electrons and the same conductivity or Seebeck coefficient.", "While one sign of carrier conducts, the coefficient depends on how the relaxation time changes with energy, and not on its length. The second set of values has scattering in proportion to the density of states, which in doped crystals missed measurements by more, nearly always falling short, and sometimes had the wrong sign.", "The highest power factor is sought among the dopings of 10¹⁷ to 10²¹ per cm³ that give the coefficient the carriers' own sign, and leave the Fermi level within 0.5 eV of the gap.", "Doping only moves the Fermi level in the static crystal's bands, which is crude at 10²¹ per cm³. Phonon drag and polarons are left out, and whether the crystal can be so doped or so heated isn't calculated.", "The remaining notes are on the crystal's structure and ground state.", "The gap in r²SCAN+rVV10 is typically 20 to 30% too narrow, by our tests."], "values": {"net_doping_per_cm3": [1e+18, 1e+19, 1e+20, 1e+21], "seebeck_coefficient_microvolt_per_K": {"300 K": [-498, -303, -128, -37], "600 K": [-591, -394, -205, -71], "900 K": [-649, -451, -258, -103]}, "seebeck_coefficient_with_scattering_by_density_of_states_microvolt_per_K": {"300 K": [-449, -255, -92, -14], "600 K": [-538, -341, -156, -27], "900 K": [-588, -391, -199, -44]}, "conductivity_over_relaxation_time_1e18_per_ohm_m_s": {"300 K": [0.052, 0.52, 5.2, 47], "600 K": [0.051, 0.51, 5.1, 46], "900 K": [0.05, 0.49, 4.9, 44]}, "fermi_level_above_the_conduction_band_bottom_eV": {"300 K": [-0.08, -0.02, 0.07, 0.32], "600 K": [-0.22, -0.1, 0.04, 0.31], "900 K": [-0.39, -0.21, -0.01, 0.28]}, "conductivity_mass_in_electron_masses": {"300 K": [0.54, 0.54, 0.54, 0.6], "600 K": [0.55, 0.55, 0.55, 0.61], "900 K": [0.57, 0.57, 0.58, 0.64]}, "seebeck_mass_in_electron_masses": {"300 K": [1.0, 1.0, 1.1, 1.2], "600 K": [1.1, 1.1, 1.1, 1.2], "900 K": [1.1, 1.1, 1.1, 1.2]}, "highest_power_factor_over_relaxation_time_1e10_W_per_m_K2_s": {"300 K": 8.5, "600 K": 25, "900 K": 47}, "doping_at_that_power_factor_per_cm3": {"300 K": 1e+20, "600 K": 4e+20, "900 K": 7e+20}, "seebeck_coefficient_at_that_power_factor_microvolt_per_K": {"300 K": -126, "600 K": -119, "900 K": -123}, "gap_of_these_bands_eV": 2.47}, "structure": {"cell": {"a": 9.574}, "sites": [["Hg", "12b", 0.3084, 0, 0.25], ["Te", "8a", 0.2794, 0.2794, 0.2794], ["Br", "8a", 0.0199, 0.0199, 0.0199]], "relaxed_in": "r²SCAN+rVV10", "starting_structure": "a measured one from the Crystallography Open Database"}, "ground_state": {"method": "r²SCAN+rVV10", "program": "dft", "energy_above_hull_meV_per_atom": 0, "magnetic_order": "none"}, "notes_on_the_results": {"notes": ["The bands are r²SCAN's, corrected by a fit to HSE06's own levels at 33 k-points. Near the edges the fit misses a point that is left out of it by about 4 meV, on average.", "The bands have a gap of 2.47 eV, against a gap of 1.89 eV in r²SCAN with spin–orbit coupling.", "Within 0.3 eV of their bottom, the conduction bands have minima at Γ (one valley, shared by 2 bands) and at Γ (one valley, 0.20 eV higher)."]}, "run_times": {"this_property": ["r²SCAN single point, 2 runs (14 atoms): 5 s (3×3×3 k-mesh) and 14 s (5×5×5 k-mesh) on 4 vCPUs (AMD EPYC 9R45).", "r²SCAN single point with band energies, 4 runs (14 atoms, 3×3×3 k-mesh): from 21 s (bands at 23 k-points) to 67 s (bands at 57 k-points) on 4 vCPUs (Intel Xeon), summing to 2.5 min.", "r²SCAN+SOC single point with band energies, 5 runs (14 atoms, 3×3×3 k-mesh): from 20 s (bands at 11 k-points) to 1.9 min (bands at 56 k-points) on 16 vCPUs (Intel Xeon), summing to 6.0 min.", "Gaussian-process model of a hybrid's correction to the bands, 3 runs: 2 s each on 4 vCPUs (AMD EPYC), summing to 6 s.", "HSE06+SOC single point with band energies, 3 runs (14 atoms, 2×2×2 k-mesh, light settings): from 2.9 min (bands at 9 k-points) to 3.9 min (bands at 12 k-points) on 32 vCPUs (Intel Xeon), summing to 10 min.", "BoltzTraP2, band interpolation and Boltzmann transport (14 atoms, 40 bands, 117 irreducible k-points): 7 s on 4 vCPUs (AMD EPYC).", "BoltzTraP2, band interpolation and search for valleys (14 atoms, 40 bands, 117 irreducible k-points): 3 s on 4 vCPUs (AMD EPYC).", "Together these used 7.3 vCPU-hours."]}}